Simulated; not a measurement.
{"formula": "CsAtF", "space_group": "I4/mmm", "property": "refractive index and optical absorption", "method": {"name": "r²SCAN with spin–orbit coupling, by independent particles, with the shift that would give HSE06's gap without the coupling, and without excitons, local fields or phonons", "program": "dft", "known_error": "In our tests it missed 15 measured gaps of compounds of Tl, Pb or Bi by 0.4 eV on average, mostly too low, and eight refractive indices were 4% too high."}, "notes": ["Each transition is smeared by 0.1 eV, which limits how well an onset is placed.", "The remaining notes are on the crystal's structure and ground state.", "Nearly all the compounds of At from which the hull is built are copies of like elements' compounds, so a missing competing phase is likelier than usual.", "Spin–orbit coupling, left out unless a result names it, is strong in At. In our r²SCAN tests it raised four astatides' formation energies by 0.2 eV per At atom, lowered KAtF₄'s by as much, and narrowed the astatides' gaps by up to 0.9 eV.", "The gap in r²SCAN+rVV10 is typically 20 to 30% too narrow, by our tests.", "With spin–orbit coupling a gap in r²SCAN+rVV10 is usually too narrow, so it needn't be nearer the real one than the gap without."], "caution": "Some of these results are doubtful; see the notes after them.", "structure": {"cell": {"a": 4.357, "c": 21.853}, "sites": [["Cs", "4e", 0, 0, 0.1795], ["At", "4e", 0, 0, 0.4332], ["F", "4e", 0, 0, 0.3116]], "relaxed_in": "r²SCAN+rVV10", "starting_structure": "a guess, made by putting other elements into another crystal's structure, with its cell estimated from like compounds, by learned potentials and a fit to DFT's volumes"}, "values": {"refractive_index_at_long_wavelengths": 1.96, "electronic_permittivity": 3.84, "refractive_index_at_589_nm": 2.13, "refractive_index_at_589_nm_by_polarisation": {"across c": 1.78, "along c": 2.69}, "birefringence_at_long_wavelengths": 0.586, "birefringence_at_589_nm": 0.901, "abbe_number": null, "onset_of_direct_absorption_at_1_per_μm_eV": 2.2, "onset_above_band_gap_eV": 0.52, "onset_of_direct_absorption_at_10_per_μm_eV": 3.29, "direct_absorption_at_589_nm_per_μm": 0.71, "efficiency_of_an_ideal_solar_cell_0.5_μm_thick_by_direct_absorption_percent": 18.0}, "ground_state": {"method": "r²SCAN+rVV10", "program": "dft", "energy_above_hull_meV_per_atom": 12, "magnetic_order": "none"}, "notes_on_the_results": {"notes": ["Every transition is moved up by 0.59 eV, which without the coupling would make the least direct gap 2.34 eV, as in HSE06. The coupling narrows r²SCAN's least direct gap by 0.66 eV, to 1.09 eV, which the shift makes 1.68 eV. It narrows r²SCAN's band gap by 0.48 eV, and the same change turns the 2.15 eV in HSE06 into 1.68 eV.", "Direct absorption that is under 1 per μm, but can still matter in a thick piece, begins at the least direct gap of 1.68 eV. The absorption at 589 nm is rough: near that height above the edge, a sum on this k-mesh without the coupling is up to 30% off the converged absorption. The absorption that is given below without the coupling is the converged one.", "Some polarisation reaches 1 per μm at 2.14 eV, and at 2.32 eV all of them do, a spread of 0.19 eV. By axis, it is first reached at 2.32 eV across c and 2.14 eV along c.", "Up to 9 eV, the mean ε₂, smoothed by 0.1 eV, has peaks of 0.68 at 2.5 eV, 7.6 at 3.9 eV, 4.1 at 5.4 eV and 3.5 at 7.6 eV.", "Light of 589 nm lies above the direct gap, so the index there is the real part of a complex one, which we haven't tested and which can change fast with the wavelength. The mean index rises by 0.0127 from 656 to 486 nm, for an Abbe number of 89.3, which doesn't count, since the crystal absorbs at or near those wavelengths.", "Sunlight (AM1.5G) offers 23.2 mA/cm² above the band gap of 1.68 eV, of which a film 500 nm thick on a mirror, with no reflection at its front, absorbs 14.3. With only the radiative loss of a perfect absorber with that gap, a film's efficiency would be 18.0%.", "Without the coupling, by the same functional and shift, absorption would reach 1 per μm at 2.56 eV, which is 0.41 eV above its band gap of 2.15 eV; the index at 589 nm would be 2.02; a film's efficiency would be 6.9%."]}, "run_times": {"this_property": ["r²SCAN single point, 2 runs (6 atoms): 5 s (64 k-points) and 9 s (243 k-points) on 4 vCPUs.", "r²SCAN single point with band energies, 2 runs (6 atoms, 64 k-points): 7 s (bands at 16 k-points) and 9 s (bands at 48 k-points) on 4 vCPUs (AMD EPYC).", "HSE06 single point with band energies (6 atoms, 64 k-points, bands at 1 k-point): 21 s on 16 vCPUs (Intel Xeon).", "r²SCAN+SOC single point with band energies (6 atoms, 64 k-points, with a search for the band edges over many further k-points): 36 s on 16 vCPUs (Intel Xeon).", "r²SCAN+SOC single point with independent-particle optics (6 atoms, 72 k-points, 9,000-point k-mesh for the optics, 72 empty bands): 26 min on 16 vCPUs (Intel Xeon).", "r²SCAN single point with independent-particle optics (6 atoms, 72 k-points, 9,000-point k-mesh for the optics, 36 empty bands): 4.8 min on 16 vCPUs (Intel Xeon).", "r²SCAN single point with independent-particle optics (6 atoms, 100 k-points, 36 empty bands, k·p interpolation between the k-points): 91 s on 4 vCPUs (Intel Xeon).", "Together these used 8.7 vCPU-hours."]}}